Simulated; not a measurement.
{"formula": "NaSbS2", "space_group": "C2/c", "property": "relaxed structure and ground state", "method": {"name": "OFR2", "program": "VASP 6.6.1", "in_general": "The crystal is relaxed with density functional theory in VASP, a plane-wave PAW code, using OFR2, a meta-GGA functional that takes the density's Laplacian in place of the orbitals' kinetic energy, with spin. DFT starts from a learned potential's guess (PET-MAD or PET-OMat) where that lies near the starting structure, and from the starting structure too where the guess goes far. A few collinear magnetic orders are tried wherever a moment survives, and the relaxation keeps the starting symmetry unless such an order lowers it. All this is at 0 K, for perfectly ordered crystals, without zero-point energy, spin–orbit coupling, a Hubbard U or long-range dispersion forces. VASP gives the energies, forces and stresses, and our own optimiser moves the atoms and the cell, with the stress corrected for the finite cutoff. In our tests 14 of 17 magnets with up to four atoms gave a result, for 4 to 38 core-hours each, and most larger ones hadn't after three hours on 16 CPUs. Its stress missed its energy's slope by enough to move the volumes of elemental H, Mn and Fe by 4 to 5%, and its forces on Zr were noisy by up to 0.08 eV/Å. Two elements that it doesn't take here converged in it to energies that seem too low by over 0.1 eV per atom, and a compound could do the same.", "caveats": ["In our tests this functional took one or more elements, which it isn't run on, to energies that seem too low by over 0.1 eV per atom. A compound could do the same.", "It was published in P-1, but has C2/c within 0.1 Å."]}, "structure": {"cell": {"a": 8.157, "b": 8.162, "c": 6.81, "beta": 124.41}, "sites": [["Na", "4e", 0, 0.1347, 0.25], ["Sb", "4e", 0, 0.6049, 0.25], ["S", "8f", 0.2243, 0.4087, 0.2404]], "relaxed_in": "OFR2", "starting_structure": "a measured one from the Crystallography Open Database", "before_relaxation": {"space_group": "P-1", "cell": {"a": 5.825, "b": 5.828, "c": 6.833, "alpha": 113.46, "beta": 113.48, "gamma": 90.07}, "sites": [["Na", "2i", 0.1338, 0.3684, 0.2495], ["Sb", "2i", 0.3972, 0.1027, 0.75], ["S", "2i", 0.1907, 0.8681, 0.2594], ["S", "2i", 0.3681, 0.6909, 0.7601]]}}, "values": {"volume_Å3_per_atom": 23.38, "density_g_per_cm3": 3.71, "formation_energy_eV_per_atom": -0.729, "band_gap_eV": 0.82, "least_direct_gap_eV": 0.91, "magnetic_order": "none"}, "measured": ["Measured at an unlisted temperature, in space group P-1: a = 5.825 Å, b = 5.828 Å, c = 6.833 Å, α = 113.46°, β = 113.48° and γ = 90.07° (Zhurnal Strukturnoi Khimii 20, 148, 1979; COD 1530128). The relaxed volume is 2.4% smaller. The relaxed crystal is more symmetric than the measured one: its cell's shape differs by strains of up to 0.5%, and its atoms are displaced by up to 0.04 Å."], "notes_on_the_results": {"notes": ["Relaxed NaSbS₂: space group C2/c, 8 atoms in the primitive cell, 23.38 Å³ per atom, 3.71 g/cm³", "The crystal began in space group P-1 with 8 atoms in the primitive cell, and ended within 0.03 Å of this higher symmetry.", "Neighbours: Na has 6 S (2 at 2.88, 2 at 2.90 and 2 at 2.91 Å) [NaS₆ octahedron, angles 80 to 100°]. Sb has 6 S (2 at 2.46, 2 at 2.76 and 2 at 3.32 Å, the nearest two 99° apart). S has 3 Sb (1 at 2.46, 1 at 2.76 and 1 at 3.32 Å) and 3 Na (1 at 2.88, 1 at 2.90 and 1 at 2.91 Å). The shortest Sb–Sb distance is 3.81 Å and Na–Sb 3.84 Å.", "Formation energy: −0.729 eV per atom, from bcc Na (space group Im-3m), rhombohedral Sb (space group R-3m) and orthorhombic S₈ (space group Fddd).", "Magnetism: no moments survive from a start with parallel spins.", "Band gap (OFR2): 0.82 eV, indirect, from the zone-boundary point k = (0, 1, 0) to a point near k = (0.95, 0, −0.57). The least direct gap is 0.91 eV, at the zone-boundary point k = (0, 1, 0). Here k is in the reciprocal axes of the conventional cell."]}, "run_times": {"this_calculation": ["VASP, OFR2 single point (8 atoms, 36 k-points, spin-polarised, light settings): 2.8 min on 4 vCPUs (AMD EPYC).", "The learned potential PET-OMat, finite-difference Hessian to precondition DFT's relaxation, 3 runs (8 atoms): 8 to 9 s each on 4 vCPUs (AMD EPYC), summing to 26 s.", "VASP, OFR2 relaxation, 3 runs (8 atoms): from 4.0 min (36 k-points, 4 steps) to 6.1 min (4×4×4 k-mesh, 5 steps) on 16 vCPUs (AMD EPYC), summing to 16 min.", "VASP, OFR2 single point with band energies (8 atoms, 4×4×4 k-mesh, bands at 314 k-points): 12 min on 16 vCPUs (AMD EPYC).", "Together these used 7.6 vCPU-hours."]}}